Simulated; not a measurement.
{"formula": "Sr2AlPaO6", "space_group": "P2_1/c", "property": "electric field gradients and quadrupole couplings", "method": {"name": "r²SCAN", "program": "dft", "known_error": "In our tests on 74 crystals, 83 quadrupole couplings of various elements lay typically 10% from the measured ones, and within 25% four times in five, though small ones can be far off."}, "notes": ["The gradients are for atoms at rest. Vzz is the tensor's principal value of largest size. A coupling is the size of eQVzz/h, for the isotope's tabulated quadrupole moment Q (Stone, IAEA, INDC(NDS)-0833, 2021). A site's number counts its element's sites in the structure's order. The gradients are calculated with harder PAW data than usual, which can change the gradients at elements other than Pa by about a tenth.", "Spin–orbit coupling is left out, which can move the gradients at and beside Pa. In our tests it moved some heavy elements' by next to nothing, and Bi's in Bi₂Se₃ by over half.", "The remaining notes are on the crystal's structure and ground state.", "Few compounds of Pa have been made, so a missing competing phase is likelier than usual.", "Where empty 5f levels set the gap, that in r²SCAN can be far narrower than a hybrid functional's, and we haven't tested it against measurement.", "With spin–orbit coupling a gap in r²SCAN is usually too narrow, so it needn't be nearer the real one than the gap without."], "values": {"sites": {"Sr": {"Vzz_1e21_V_per_m2": -3.79, "asymmetry": 0.46, "isotope": "87Sr", "quadrupole_coupling_size_MHz": 27.9, "highest_NQR_line_MHz": 4.57}, "Al": {"Vzz_1e21_V_per_m2": -0.1, "asymmetry": 0.75, "isotope": "27Al", "quadrupole_coupling_size_MHz": 0.353, "highest_NQR_line_MHz": 0.097}, "Pa": {"Vzz_1e21_V_per_m2": -7.23, "asymmetry": 0.78, "Vzz_axis": "at 46° to its shortest bond (to O)"}, "O1": {"Vzz_1e21_V_per_m2": -0.93, "asymmetry": 0.62, "isotope": "17O", "quadrupole_coupling_size_MHz": 0.578, "highest_NQR_line_MHz": 0.163}, "O2": {"Vzz_1e21_V_per_m2": -0.92, "asymmetry": 0.71, "isotope": "17O", "quadrupole_coupling_size_MHz": 0.569, "highest_NQR_line_MHz": 0.158}, "O3": {"Vzz_1e21_V_per_m2": -1.06, "asymmetry": 0.58, "isotope": "17O", "quadrupole_coupling_size_MHz": 0.658, "highest_NQR_line_MHz": 0.187}}}, "structure": {"cell": {"a": 5.744, "b": 5.723, "c": 9.897, "beta": 125.16}, "sites": [["Sr", "4e", 0.2433, 0.0172, 0.7483], ["Al", "2a", 0, 0, 0], ["Pa", "2d", 0.5, 0, 0.5], ["O", "4e", 0.181, 0.2406, 0.4689], ["O", "4e", 0.2256, 0.7141, 0.4686], ["O", "4e", 0.2949, 0.0078, 0.2356]], "relaxed_in": "r²SCAN", "starting_structure": "a calculated one from the Alexandria database"}, "ground_state": {"method": "r²SCAN", "program": "dft", "energy_above_hull_meV_per_atom": 39, "magnetic_order": "none"}, "run_times": {"this_property": ["r²SCAN single point with electric field gradients (20 atoms, 150 k-points, 800 eV cutoff): 34 s on 16 vCPUs (Intel Xeon)."]}}